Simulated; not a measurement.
{"formula": "CsKNpF6", "space_group": "P-31c", "property": "Mössbauer parameters", "of": {"nucleus": "237Np"}, "method": {"name": "r²SCAN", "program": "dft", "known_error": "In our tests its isomer shifts missed 6 measured ones by 6 mm/s on average, of a range of 92."}, "notes": ["The parameters are for atoms at rest. They are calculated with harder PAW data than usual. Velocities are for the γ ray of 59.54 keV. They are calculated without the U, on the structure and in the magnetic order that r²SCAN+U gave. The coupling is eQVzz, for the ground level's tabulated quadrupole moment Q of +3886 mb (Stone, IAEA, INDC(NDS)-0833, 2021).", "The isomer shift is against NpAl₂, from the density at the nucleus by a straight line that is fitted to the measured shifts of 6 sites. So few sites, of which only one is in a metal, make the known error itself unsure. The one of Np(VI) was missed by 16 mm/s when it was left out of the fit. We haven't compared this nucleus's calculated couplings with measured ones.", "Spin–orbit coupling is left out, which can move the gradients at and beside Np. In our tests it moved some heavy elements' by next to nothing, and Bi's in Bi₂Se₃ by over half.", "The gradients are those of the magnetic state, whose order, uneven filling of the orbitals or slight distortion can give a site a gradient or an asymmetry that the structure's symmetry forbids.", "The remaining notes are on the crystal's structure and ground state.", "The ground state's moments on neptunium are the spins alone, without the orbital moments that spin–orbit coupling brings. The real moments on neptunium, and their order, may be quite different, or they may vanish.", "With spin–orbit coupling a gap in r²SCAN+U is usually too narrow, so it needn't be nearer the real one than the gap without.", "r²SCAN+U can choose the wrong magnetic order, or give one to a crystal that really has none."], "caution": "The crystal's structure or ground state is in some doubt; see the notes after the results.", "structure": {"cell": {"a": 6.661, "c": 11.553}, "sites": [["Cs", "2b", 0, 0, 0], ["K", "2c", "1/3", "2/3", 0.25], ["Np", "2d", "2/3", "1/3", 0.25], ["F", "12i", 0.0528, 0.4004, 0.6474]], "relaxed_in": "r²SCAN+U (U = 1 eV on Np)", "starting_structure": "a calculated one from the Alexandria database"}, "values": {"sites": {"Np": {"isomer_shift_mm_per_s": -6, "quadrupole_coupling_mm_per_s": null}}}, "ground_state": {"method": "r²SCAN+U", "program": "dft", "energy_above_hull_meV_per_atom": 57, "magnetic_order": "ferromagnetic", "kind_of_order_is_decided_in_this_method": false}, "notes_on_the_results": {"notes": ["At Np the calculation gives a quadrupole coupling eQVzz of +39.32 mm/s, from Vzz = +20.1 along c and η = 0, with Vzz in 10²¹ V/m².", "No quadrupole coupling is given as a value, since the f shell may be partly filled, and this calculation can't be relied on for which of its orbitals are filled.", "No hyperfine field is given, since at Np it usually comes mostly from the 5f electrons' orbital moment, which needs spin–orbit coupling.", "The remaining notes are on the crystal's structure and ground state.", "The magnetic order is undecided, since the lowest states are too close to rank with confidence.", "The electrons with a U may settle in several states, and this is the lowest that a search found in this cell."]}, "run_times": {"this_property": ["r²SCAN single point (18 atoms, 32 k-points, spin-polarised): 75 s on 4 vCPUs (Intel Xeon).", "r²SCAN single point (18 atoms, 144 k-points, spin-polarised): 45 s on 16 vCPUs (Intel Xeon).", "r²SCAN single point with electric field gradients (18 atoms, 144 k-points, spin-polarised, 800 eV cutoff): 1.9 min on 16 vCPUs (Intel Xeon).", "Together these used 47 vCPU-minutes."]}}